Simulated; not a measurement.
{"formula": "Ag2CdGeTe2Se2", "space_group": "Fmm2", "property": "Seebeck coefficient against doping and temperature", "of": {"carriers": "holes"}, "method": {"name": "Boltzmann equation at a constant relaxation time, on HSE06's bands with spin–orbit coupling, as our own script fitted them to its levels and r²SCAN's", "program": "The DFT code and BoltzTraP2 26.3.1", "known_error": "In our tests on five undoped semimetals at 300 K, it had the wrong sign in two, and missed the measured coefficients by 8 to 79 μV/K, while it gave another, Fe₂VAl, a false gap of about 1 eV. In later tests with the DFT code on ScAs and WSi₂, whose bands overlap by over 1 eV, it had the right signs, and missed their small coefficients by up to 7 μV/K. In our tests on 16 doped crystals with gaps under 1 eV in r²SCAN, it missed 66 measured coefficients by 20 μV/K in the median, and nine in ten by under 70."}, "notes": ["BoltzTraP2 interpolated the bands from 300 k-points that symmetry leaves distinct, and misses further points near the edges by about 1 meV.", "The undoped values hang on the gap, and the coefficient above all on the assumption that electrons and holes have the same relaxation time. At 300 K they hold only for a perfect crystal, since a real one's defects can outnumber so few carriers.", "Each mass is that of one parabolic band with as many holes and the same conductivity or Seebeck coefficient. Those are of the holes alone, and count the undoped crystal's own among them.", "The values without an axis are for grains of all orientations side by side.", "While one sign of carrier conducts, the coefficient depends on how the relaxation time changes with energy, and not on its length. The second set of values has scattering in proportion to the density of states, which in doped crystals missed measurements by more, nearly always falling short, and sometimes had the wrong sign.", "Doping only moves the Fermi level in the static crystal's bands, which is crude at 10²¹ per cm³. Phonon drag and polarons are left out, and whether the crystal can be so doped or so heated isn't calculated.", "The remaining notes are on the crystal's structure and ground state.", "r²SCAN+rVV10 puts Cu's and Ag's filled d levels too high, so such a compound's gap is typically 0.6 to 1.1 eV too narrow, and can close."], "caution": "Some of these results are doubtful; see the notes after them.", "values": {"net_doping_per_cm3": [1e+18, 1e+19, 1e+20, 1e+21], "seebeck_coefficient_microvolt_per_K": {"300 K": [389, 218, 121, 52], "600 K": [446, 380, 219, 89], "900 K": [-68, 368, 279, 117]}, "seebeck_coefficient_with_scattering_by_density_of_states_microvolt_per_K": {"300 K": [275, 102, 14, 42], "600 K": [-197, 206, 77, 55], "900 K": [-239, -188, 120, 70]}, "seebeck_coefficient_by_axis_microvolt_per_K": {"a": {"300 K": [389, 217, 123, 55], "600 K": [508, 385, 225, 91], "900 K": [102, 421, 284, 118]}, "b": {"300 K": [354, 190, 125, 37], "600 K": [93, 355, 209, 93], "900 K": [-290, 79, 274, 142]}, "c": {"300 K": [405, 232, 110, 34], "600 K": [351, 362, 193, 69], "900 K": [-198, 262, 250, 99]}}, "conductivity_over_relaxation_time_1e18_per_ohm_m_s": {"300 K": [0.089, 0.8, 5.7, 38], "600 K": [0.066, 0.56, 4.9, 36], "900 K": [0.33, 0.51, 4.2, 34]}, "conductivity_over_relaxation_time_by_axis_1e18_per_ohm_m_s": {"a": {"300 K": [0.21, 1.8, 13, 95], "600 K": [0.15, 1.3, 12, 90], "900 K": [0.5, 1.2, 10, 84]}, "b": {"300 K": [0.018, 0.15, 0.91, 4.9], "600 K": [0.017, 0.093, 0.77, 5.0], "900 K": [0.23, 0.12, 0.66, 5.1]}, "c": {"300 K": [0.043, 0.4, 3.2, 13], "600 K": [0.035, 0.27, 2.3, 12], "900 K": [0.25, 0.25, 1.8, 12]}}, "undoped_seebeck_coefficient_microvolt_per_K": {"300 K": -383, "600 K": -213, "900 K": -147}, "undoped_seebeck_coefficient_with_scattering_by_density_of_states_microvolt_per_K": {"300 K": -683, "600 K": -342, "900 K": -220}, "undoped_seebeck_coefficient_by_axis_microvolt_per_K": {"a": {"300 K": -161, "600 K": -63, "900 K": -8}, "b": {"300 K": -675, "600 K": -386, "900 K": -293}, "c": {"300 K": -529, "600 K": -306, "900 K": -238}}, "undoped_conductivity_over_relaxation_time_1e18_per_ohm_m_s": {"300 K": 0.00031, "600 K": 0.052, "900 K": 0.38}, "undoped_conductivity_over_relaxation_time_by_axis_1e18_per_ohm_m_s": {"a": {"300 K": 0.00046, "600 K": 0.074, "900 K": 0.52}, "b": {"300 K": 0.00024, "600 K": 0.041, "900 K": 0.3}, "c": {"300 K": 0.00023, "600 K": 0.042, "900 K": 0.31}}, "undoped_carriers_of_each_sign_per_cm3": {"300 K": 770000000000000.0, "600 K": 1.7e+17, "900 K": 1.6e+18}, "fermi_level_below_the_valence_band_top_eV": {"300 K": [-0.04, 0.02, 0.12, 0.28], "600 K": [-0.18, -0.06, 0.07, 0.27], "900 K": [-0.3, -0.18, 0.01, 0.25]}, "conductivity_mass_in_electron_masses": {"300 K": [0.32, 0.35, 0.49, 0.74], "600 K": [0.49, 0.5, 0.57, 0.79], "900 K": [0.63, 0.63, 0.67, 0.84]}, "seebeck_mass_in_electron_masses": {"300 K": [0.44, 0.52, 0.98, 1.7], "600 K": [0.93, 0.97, 1.2, 1.6], "900 K": [1.2, 1.3, 1.3, 1.4]}, "highest_power_factor_over_relaxation_time_1e10_W_per_m_K2_s": {"300 K": 14, "600 K": 34, "900 K": 50}, "doping_at_that_power_factor_per_cm3": {"300 K": 5e+20, "600 K": 5e+20, "900 K": 6e+20}, "seebeck_coefficient_at_that_power_factor_microvolt_per_K": {"300 K": 79, "600 K": 131, "900 K": 156}, "with_a_coefficient_of_at_least_100_microvolt_per_K": {"highest_power_factor_over_relaxation_time_1e10_W_per_m_K2_s": {"300 K": 12}, "doping_at_that_power_factor_per_cm3": {"300 K": 2e+20}, "seebeck_coefficient_at_that_power_factor_microvolt_per_K": {"300 K": 100}}, "gap_of_these_bands_eV": 0.41}, "structure": {"cell": {"a": 8.509, "b": 8.783, "c": 12.304}, "sites": [["Ag", "8b", 0.25, 0.25, 0], ["Cd", "4a", 0, 0, 0.228], ["Ge", "4a", 0, 0, 0.7314], ["Te", "8c", 0, 0.2349, 0.8582], ["Se", "8d", 0.2265, 0, 0.6141]], "relaxed_in": "r²SCAN+rVV10", "starting_structure": "a calculated one from the Open Quantum Materials Database"}, "ground_state": {"method": "r²SCAN+rVV10", "program": "dft", "energy_above_hull_meV_per_atom": 44, "magnetic_order": "none"}, "notes_on_the_results": {"notes": ["The bands are r²SCAN's, corrected by a fit to HSE06's own levels at 49 k-points. Near the edges the fit misses a point that is left out of it by about 17 meV, on average.", "The bands have a gap of 0.41 eV, against a gap of 0.02 eV in r²SCAN with spin–orbit coupling. HSE06 was made self-consistent on a thin k-mesh, which can widen a narrow gap by about 0.05 eV.", "Within 0.3 eV of their top, the valence bands have maxima at Γ (one valley) and at the zone-boundary point k = (1, 0, 0) (one valley, 0.13 eV lower). Here k is in the reciprocal axes of the conventional cell. Near the valence band's top the fit misses one of HSE06's own levels by 32 meV, so a valley there may be only the fit's, and the holes' masses and coefficients may be well off. Valleys with a barrier of under 15 meV between them count as one.", "If the real crystal has a gap, even HSE06 may leave it too narrow or closed, since the structure was relaxed without one, which can move the bonds that set it.", "The undoped crystal's own electrons and holes change the coefficient by 10 μV/K or more up to 10¹⁸ per cm³ at 600 K and up to 10¹⁹ at 900 K, and the second set's often at heavier doping and lower temperature too. Those values, of which some even have their sign reversed, hang on the gap, and on giving electrons and holes the same relaxation time.", "The highest power factor is sought among the dopings of 10¹⁷ to 10²¹ per cm³ that give the coefficient the carriers' own sign, and leave the Fermi level within 0.5 eV of the gap. At 300 K its coefficient is under 100 μV/K in size, so the carriers' own conduction of heat would leave a poor thermoelectric."]}, "run_times": {"this_property": ["r²SCAN single point, 2 runs (8 atoms): 11 s (45 k-points) and 34 s (400 k-points) on 4 vCPUs (AMD EPYC).", "r²SCAN single point with band energies, 2 runs (8 atoms, 200 k-points): 22 s (bands at 193 k-points) and 29 s (bands at 550 k-points) on 16 vCPUs (AMD EPYC).", "r²SCAN single point with band energies, 2 runs (8 atoms, 200 k-points): 14 s (bands at 12 k-points) and 33 s (bands at 15 k-points) on 4 vCPUs.", "r²SCAN+SOC single point with band energies, 8 runs (8 atoms, 245 k-points): from 21 s (bands at 7 k-points) to 61 s (bands at 79 k-points) on 16 vCPUs, summing to 5.5 min.", "Gaussian-process model of a hybrid's correction to the bands, 4 runs: 2 s each on 4 vCPUs (Intel Xeon), summing to 8 s.", "HSE06+SOC single point with band energies, 3 runs (8 atoms, 16 k-points, light settings): from 2.6 min (bands at 12 k-points) to 3.3 min (bands at 18 k-points) on 16 vCPUs (AMD EPYC), summing to 8.5 min.", "BoltzTraP2, band interpolation and Boltzmann transport (8 atoms, 8 bands, 300 irreducible k-points): 15 s on 4 vCPUs (Intel Xeon).", "BoltzTraP2, band interpolation and search for valleys (8 atoms, 8 bands, 300 irreducible k-points): 12 s on 4 vCPUs (Intel Xeon).", "Together these used 4.1 vCPU-hours."]}}